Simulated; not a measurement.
{"formula": "BaYCuO3", "space_group": "Cmcm", "property": "large polarons", "method": {"name": "r²SCAN, by Fröhlich's model and Feynman's solution of it, from the band masses, the Born charges and the vibrations at Γ", "program": "dft", "known_error": "In our tests on six simple semiconductors and halides, the electrons' coupling lay within 20% of the value that follows from measurements in five (listed by Devreese, arXiv:cond-mat/0004497) and was half of it in CuCl (whose measured phonon we took from memory), and holes, edges of d or f bands and compounds of Pb, Bi or Po weren't tested."}, "notes": ["Masses are in electron masses, at the polar phonons' energy from each band edge, and α is the Fröhlich coupling. The model leaves out short-range forces, which can trap a carrier whatever its α.", "Here k is in the reciprocal vectors of the cell that is given.", "The remaining notes are on the crystal's structure and ground state.", "r²SCAN binds monovalent Cu in oxides too weakly against divalent Cu and the metal, by about 0.1 eV for each Cu atom in our test against measurement. So it makes Cu₂O unstable against CuO and Cu, though the real one is stable.", "r²SCAN puts Cu's and Ag's filled d levels too high, so such a compound's gap is typically 0.8 to 1.5 eV too narrow, and can close."], "caution": "Some of these results are doubtful; see the notes after them.", "values": {"electron_frohlich_coupling": null, "electron_polaron_binding_meV": null, "electron_polaron_mass_m_e": null, "hole_frohlich_coupling": null, "hole_polaron_binding_meV": null, "hole_polaron_mass_m_e": null, "mean_longitudinal_polar_phonon_meV": null}, "structure": {"cell": {"a": 3.701, "b": 13.165, "c": 8.389}, "sites": [["Ba", "4c", 0, 0.3061, 0.25], ["Y", "4a", 0, 0, 0], ["Cu", "4c", 0, 0.606, 0.25], ["O", "4c", 0, 0.9373, 0.25], ["O", "8f", 0, 0.3902, 0.5354]], "relaxed_in": "r²SCAN", "starting_structure": "a calculated one from the Alexandria database"}, "ground_state": {"method": "r²SCAN", "program": "dft", "energy_above_hull_meV_per_atom": 83, "magnetic_order": "none"}, "notes_on_the_results": {"notes": ["A polar vibration is so soft that the coupling depends on small errors in the forces. The lowest polar one lies at 12 cm⁻¹, and its kinetic energy is 39% Y, 27% Ba and 27% O. Adding (2.5 meV)² to the square of each vibration's energy changes the coupling by more than our limit of 8%.", "ε∞ is 4.31 and ε₀ is too large to be sure of, and 1/ε∞ − 1/ε₀, as a mean over directions, is 0.196. The longitudinal polar modes that screen most lie between 3 and 82 meV. One mean stands for them only roughly. Of all this, only ε∞ counts as a value.", "Electrons, at the zone-boundary point k = (0.5, 0.5, 0): the conductivity mass is 1.2, and α uses ⟨√m⟩² = 2.4. Summed over the polar modes, α is 8.77, and with a mean phonon of 24 meV the length √(ħ/2mω) is 8.1 Å. The polaron is bound by 267 meV, and its mass is 320. With the band's anisotropy, the coupling is taken to add to the polaron's mass as α = 11.78 would in a round band. By direction and band, the masses run from about 0.57 to 29 or more, so one mass stands for them only roughly. The polaron's binding and mass are unsure, since so strongly coupled a carrier may well trap itself and hop, which a large polaron's model doesn't describe. None of these numbers for the electrons counts as a value, since they rest on that soft vibration, and since in r²SCAN another valley at Γ, or a flat stretch of the band, lies within 0.05 eV of their edge, and the model leaves that out.", "Holes, at a point near k = (0.14, 0, 0): the conductivity mass is 3.2, and α uses ⟨√m⟩² = 4.2. Summed over the polar modes, α is 10.72, and with a mean phonon of 26 meV the length √(ħ/2mω) is 5.9 Å. The polaron is bound by 391 meV, and its mass is 3100. With the band's anisotropy, the coupling is taken to add to the polaron's mass as α = 15.61 would in a round band. By direction and band, the masses run from about 1.5 to 12 or more, so one mass stands for them only roughly. The polaron's binding and mass are unsure, since so strongly coupled a carrier may well trap itself and hop, which a large polaron's model doesn't describe. Another valley at a point near k = (0.39, 0, 0.37), 0.13 eV further from the gap, is left out. None of these numbers for the holes counts as a value, since they rest on that soft vibration.", "The lowest vibration at Γ, at 12 cm⁻¹, is too near zero to tell whether the crystal would distort."]}, "run_times": {"this_property": ["r²SCAN DFPT Γ-point phonons, permittivity and Born charges with their ground state (12 atoms, 48 k-points, further k-points of its own for the field's response): 34 s on 16 vCPUs (Intel Xeon).", "r²SCAN DFPT Γ-point phonons with their ground state (12 atoms, 240 k-points): 88 s on 16 vCPUs (Intel Xeon).", "r²SCAN single point with band energies, 2 runs (12 atoms, 48 k-points): 8 s (bands at 91 k-points) and 34 s (bands at 98 k-points) on 16 vCPUs.", "r²SCAN single point with band energies, 6 runs (12 atoms, 48 k-points): from 7 s (bands at 4 k-points) to 12 s (bands at 15 k-points) on 4 vCPUs (Intel Xeon), summing to 56 s.", "Together these used 47 vCPU-minutes."]}}